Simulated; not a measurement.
{"formula": "In3(PO4)2", "space_group": "I-43d", "property": "electric field gradients and quadrupole couplings", "method": {"name": "r²SCAN", "program": "dft", "known_error": "In our tests on 74 crystals, 83 quadrupole couplings of various elements lay typically 10% from the measured ones, and within 25% four times in five, though small ones can be far off."}, "notes": ["The gradients are for atoms at rest. Vzz is the tensor's principal value of largest size. A coupling is the size of eQVzz/h, for the isotope's tabulated quadrupole moment Q (Stone, IAEA, INDC(NDS)-0833, 2021). A site's number counts its element's sites in the structure's order.", "Spin–orbit coupling is left out, which can move the gradients at and beside In. In our tests it moved some heavy elements' by next to nothing, and Bi's in Bi₂Se₃ by over half.", "The remaining notes are on the crystal's structure and ground state.", "The gap in r²SCAN is typically 20 to 30% too narrow, by our tests."], "values": {"sites": {"In": {"Vzz_1e21_V_per_m2": -26.1, "asymmetry": 0.53, "Vzz_axis": "along ⟨100⟩", "isotope": "115In", "quadrupole_coupling_size_MHz": 488, "highest_NQR_line_MHz": 79.4}, "P": {"Vzz_1e21_V_per_m2": 1.03, "asymmetry": 0.0}, "O1": {"Vzz_1e21_V_per_m2": 8.1, "asymmetry": 0.0, "isotope": "17O", "quadrupole_coupling_size_MHz": 5.01, "highest_NQR_line_MHz": 1.5}, "O2": {"Vzz_1e21_V_per_m2": 9.48, "asymmetry": 0.54, "isotope": "17O", "quadrupole_coupling_size_MHz": 5.87, "highest_NQR_line_MHz": 1.67}}}, "structure": {"cell": {"a": 11.165}, "sites": [["In", "24d", 0.2558, 0, 0.25], ["P", "16c", 0.0452, 0.0452, 0.0452], ["O", "16c", 0.214, 0.214, 0.214], ["O", "48e", 0.0376, 0.3812, 0.1263]], "relaxed_in": "r²SCAN", "starting_structure": "a measured one from the Crystallography Open Database"}, "ground_state": {"method": "r²SCAN", "program": "dft", "energy_above_hull_meV_per_atom": 0, "magnetic_order": "none"}, "notes_on_the_results": {"notes": ["By Löwdin's projections, In's p orbital along the axis of Vzz holds 0.58 electrons, and the two across it 0.31 each on average. These counts move charge from anions to cations, so they compare only between sites with like neighbours, and to about 0.03 electron. In our tests such counts followed large changes of a gradient, but not always those of about 10%."]}, "run_times": {"this_property": ["r²SCAN single point with electric field gradients (52 atoms, 4×4×4 k-mesh): 15 s on 16 vCPUs (AMD EPYC).", "r²SCAN single point (52 atoms, 4×4×4 k-mesh): 24 s on 16 vCPUs (AMD EPYC).", "Together these used 10 vCPU-minutes."]}}